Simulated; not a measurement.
{"formula": "Mo15Se19", "space_group": "P6_3/m", "property": "pair of antisites", "of": {"defect": "Mo and Se on each other's sites", "ends_as": "another defect, in which an exchanged atom lies far from the site that it was given", "charge": 0}, "method": {"name": "r²SCAN supercell, relaxed in a fixed cell", "program": "dft", "known_error": "It wasn't checked against measurement; in our tests larger cells changed it by up to 0.52 eV, and may change it by more where the two atoms aren't neighbours or leave their sites."}, "notes": ["Two nearby atoms of unlike elements, from among Mo and Se, were exchanged in a supercell of 68 atoms that repeats every 9.6 Å, and all atoms were relaxed in the fixed cell.", "An element's sites are numbered in the order in which the structure lists them."], "values": {"energy_to_exchange_two_nearby_atoms_eV": 3.77}, "structure": {"cell": {"a": 9.614, "c": 19.773}, "sites": [["Mo", "6h", 0.1684, 0.5119, 0.25], ["Mo", "12i", 0.018, 0.1674, 0.0591], ["Mo", "12i", 0.1838, 0.6842, 0.1342], ["Se", "4e", 0, 0, 0.1608], ["Se", "4f", "1/3", "2/3", 0.0322], ["Se", "6h", 0.0352, 0.6897, 0.25], ["Se", "12i", 0.0054, 0.373, 0.1444], ["Se", "12i", 0.0308, 0.3246, 0.5476]], "relaxed_in": "r²SCAN", "starting_structure": "a calculated one from the Materials Project"}, "ground_state": {"method": "r²SCAN", "program": "dft", "energy_above_hull_meV_per_atom": 47, "magnetic_order": "none"}, "notes_on_the_results": {"notes": ["The cheapest pair that stays exchanged is Mo3–Se2 (2.53 Å), whose exchange takes 3.77 eV.", "The exchanged Mo ends 2.3 Å from the site that it was given, so the energy is that of what the swap turns into, and not of a plain pair of antisites. The distances that shorten by 0.4 Å or more, to under 3.6 Å, are 1 Mo–Se from 3.73 to 2.35 Å, 1 Mo–Mo from 3.39 to 2.81 Å, 1 Mo–Se from 3.56 to 2.60 Å, 1 Mo–Mo from 4.24 to 2.98 Å, 1 Mo–Mo from 4.57 to 3.03 Å, 1 Mo–Se from 4.24 to 2.78 Å and 4 more, which may include new bonds. In all, 2 Se and 2 Mo move by 0.9 to 2.3 Å.", "A learned potential (PET-OMat) gave DFT its first guesses, and found no other low minimum by pushing the atoms around this pair, leaving aside any in which it goes back. Also relaxed: Mo3–Se1 (4.24 Å), 1.12 eV higher; Mo2–Se2 (4.24 Å), 1.23 eV higher; Mo2–Se5 (2.61 Å), 1.32 eV higher; Mo3–Se3 (4.56 Å), 1.36 eV higher; Mo3–Se3 (4.61 Å), 2.27 eV higher; Mo1–Se3 (2.60 Å), 2.47 eV higher. Part of that comparison is only on the relaxation's coarser k-points. Mo2–Se5 (2.58 Å), Mo2–Se5 (2.56 Å), Mo2–Se1 (2.53 Å) and Mo3–Se3 (2.71 Å) don't count, since on relaxing one of the two atoms goes back to its own site. But the exchange of Mo2–Se5 (2.58 Å) then leaves another defect, with an atom of Mo 2.7 Å from the nearest Mo site. That takes only about 2.6 eV, on the relaxation's k-points and with no further check, so the crystal may disorder more easily than its swap suggests. Further pairs were relaxed only with that potential, which puts Mo1–Se3 (2.57 Å), Mo1–Se1 (4.69 Å), Mo1–Se4 (2.55 Å) and 9 more higher, though it can misrank them, but can't rule out Mo2–Se3 (4.84 Å). The relaxation kept any symmetry that the pair has, which may be all that stops its atoms from going back."]}, "run_times": {"this_property": ["The learned potential PET-OMat, relaxations of a supercell with an antisite pair, 2 runs (68 atoms): 83 s (3 defect positions) and 2.5 min (21 defect positions) on 16 vCPUs (AMD EPYC).", "r²SCAN relaxation in a fixed cell, 16 runs (68 atoms, 18 k-points): from 2.6 min (7 steps) to 9.8 min (28 steps) on 16 vCPUs (AMD EPYC), summing to 86 min.", "r²SCAN single point, 21 runs (68 atoms): from 2.3 min (18 k-points, spin-polarised) to 6.3 min (108 k-points) on 16 vCPUs (AMD EPYC), summing to 84 min.", "r²SCAN single point, 2 runs (68 atoms): 68 s (18 k-points) and 8.8 min (108 k-points) on 4 vCPUs.", "Together these used 47 vCPU-hours.", "Its runs, timed or not, include those on the perfect crystal."]}}